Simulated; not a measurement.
{"formula": "YSc3Ga4", "space_group": "P4/mmm", "property": "orbital make-up of the electronic states", "method": {"name": "r²SCAN, with Löwdin's projections of the states", "program": "our DFT code", "known_error": "In our tests on 61 crystals, our DFT code and VASP agreed within 0.05 eV on a centre and 1 point on a share nine times in ten, but another choice of orbitals often changes a share by 10 to 60% of itself, and typically moves a centre by 0.1 eV, or by 0.3 for an early metal's d and 0.7 for a metal's p."}, "notes": ["Our DFT code projects the states on free atoms' orbitals, made orthogonal by Löwdin's method, and our own script averages over energy, so counts and shares are approximate.", "A shell's centre is the mean energy of the middle 80% of its filled states, over all its element's atoms, and its marks are the means around their 10% and 90% points. Its count includes its share of the bonds, so a formally empty shell has one too.", "Energies are from the Fermi level, and states are counted down to −17 eV. A shell may have gaps between its marks, so its centre is a mean and needn't be a level. Weight in a distant band can pull a mark far out, and the centre too.", "Densities of states are of both spins, and are converged to about 5%, except beside narrow peaks and in dips. Those at the Fermi level are averaged over about 0.1 eV, so beside a steep edge they take in its tail.", "The rest of the states lies in shells that aren't named, such as most elements' outer s, or in no orbital, as between the atoms. Most metals' empty p shells aren't projected on, so their neighbours' counts and shares take in part of that weight.", "The d shells of Y and Sc are wide enough to take in part of the neighbours' states, so their weight in the filled states and at the Fermi level can be too high."], "structure": {"cell": {"a": 4.807, "c": 6.806}, "sites": [["Y", "1a", 0, 0, 0], ["Sc", "1b", 0, 0, 0.5], ["Sc", "1c", 0.5, 0.5, 0], ["Sc", "1d", 0.5, 0.5, 0.5], ["Ga", "4i", 0, 0.5, 0.2625]], "relaxed_in": "r²SCAN", "starting_structure": "a calculated one from the Alexandria database"}, "values": {"filled_shells": {"Y 4d": {"electrons_per_atom": 2.3, "centre_eV": -2.56, "lower_mark_eV": -6.6, "upper_mark_eV": -0.4}, "Sc 3d": {"electrons_per_atom": 1.9, "centre_eV": -1.95, "lower_mark_eV": -5.9, "upper_mark_eV": -0.3}, "Ga 4s": {"electrons_per_atom": 1.2, "centre_eV": -6.74, "lower_mark_eV": -8.4, "upper_mark_eV": -3.7}, "Ga 4p": {"electrons_per_atom": 2.3, "centre_eV": -2.64, "lower_mark_eV": -6.2, "upper_mark_eV": -0.9}}, "states_at_the_fermi_level_per_eV_per_atom": 0.42, "mean_states_per_eV_per_atom_in_ranges_from_the_fermi_level": {"−1.5 to 0 eV": 0.46, "−0.3 to 0 eV": 0.36, "0 to 0.3 eV": 0.43, "0 to 1.5 eV": 1.06}, "shares_at_the_fermi_level_percent": {"Sc 3d": 53, "Ga 4p": 20, "Y 4d": 15, "Ga 4s": 6, "the rest": 7}, "states_at_the_fermi_level_per_eV_per_atom_of_its_element": {"Y 4d": 0.48, "Sc 3d": 0.59, "Ga 4s": 0.046, "Ga 4p": 0.16}}, "ground_state": {"method": "r²SCAN", "program": "our DFT code", "energy_above_hull_meV_per_atom": 89, "magnetic_order": "none"}, "notes_on_the_results": {"notes": ["Within 1.5 eV of the Fermi level the density of states, per eV and atom and averaged over about 0.1 eV, is highest (1.66) at +0.75 eV. Within 1.5 eV of the Fermi level it is lowest (0.34) at −0.15 eV."]}, "run_times": {"this_property": ["Our DFT code, r²SCAN single point with density of states (8 atoms, 320 k-points, 1,960-point k-mesh for the density of states): 15 s on 16 vCPUs (AMD EPYC)."]}}